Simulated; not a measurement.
{"formula": "YFeNiSi2", "space_group": "I-4m2", "property": "plasma frequency and Fermi velocity", "method": {"name": "r²SCAN", "program": "The DFT code and BoltzTraP2 26.3.1", "known_error": "In our tests on 28 metals, its plasma frequencies missed the measured ones by 13% in the median and were mostly too high, most of all in the magnets Fe and FeSn, at 1.7 and 2.6 times the measured."}, "notes": ["BoltzTraP2 interpolated the bands from 638 irreducible k-points. The sums over the Fermi surface are at 300 K, without spin–orbit coupling, averaged over magnetic domains. The plasma frequency is Drude's, unscreened. All electrons are taken to have one mean free path λ, which isn't calculated. Correlations that make electrons heavier are left out.", "These are the figures of the magnetic order that is given, and can change much with that order.", "The remaining notes are on the crystal's structure and ground state.", "r²SCAN puts the magnetic metals Cr, Fe and Co too low in energy beside many of their compounds, so one that has been made can seem unstable, most of all where that element is among its competing phases.", "r²SCAN can give a metal moments that are too large, or that the real one lacks, and can choose the wrong order."], "values": {"plasma_frequency_eV": 3.02, "rms_fermi_velocity_1e5_m_per_s": 3.13, "resistivity_times_mean_free_path_1e-16_ohm_m2": 17.3, "lowest_plasma_frequency_eV": 3.01, "highest_plasma_frequency_eV": 3.03, "resistivity_times_mean_free_path_along_best_axis_1e-16_ohm_m2": 16.8, "resistivity_times_mean_free_path_along_worst_axis_1e-16_ohm_m2": 18.3}, "structure": {"cell": {"a": 3.969, "c": 9.572}, "sites": [["Y", "2a", 0, 0, 0], ["Fe", "2c", 0, 0.5, 0.25], ["Ni", "2d", 0, 0.5, 0.75], ["Si", "4e", 0, 0, 0.3705]], "relaxed_in": "r²SCAN", "starting_structure": "a calculated one from the Alexandria database"}, "ground_state": {"method": "r²SCAN", "program": "dft", "energy_above_hull_meV_per_atom": 10, "magnetic_order": "antiferromagnetic"}, "notes_on_the_results": {"notes": ["The plasma frequency is 3.03 eV in the ab plane and 3.01 along c, with a root mean square of 3.02. On their own k-mesh, these sums have 0.54 states per eV and atom at the Fermi level.", "The resistivity times λ is 16.8 × 10⁻¹⁶ Ω m² in the ab plane and 18.3 along c, with a harmonic mean of 17.3."]}, "run_times": {"this_property": ["r²SCAN single point with band energies, 5 runs (10 atoms, 588 k-points, spin-polarised): from 20 s (bands at 108 k-points) to 62 s (bands at 638 k-points) on 16 vCPUs (AMD EPYC), summing to 3.2 min.", "BoltzTraP2, band interpolation and Boltzmann transport, 3 runs (10 atoms, 10 bands): from 5 s (108 irreducible k-points) to 8 s (638 irreducible k-points) on 4 vCPUs (AMD EPYC), summing to 18 s.", "Together these used 53 vCPU-minutes."]}}